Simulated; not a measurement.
{"formula": "CuInSe2", "space_group": "I-42d", "property": "dilute substitutional solute", "of": {"solute": "W"}, "method": {"name": "r²SCAN supercell, relaxed in a fixed cell and corrected for its strain", "program": "dft", "known_error": "In pure non-magnetic metals, plain r²SCAN missed 22 measured heats of solution by 0.13 eV on average and up to 0.5, 32 changes of volume by 0.6 Å³ and up to 3.8, with transition metals' the worst, and 18 bindings with a vacancy by 0.07 eV and up to 0.2, and all three heats at saturation were 0.3 to 0.7 eV too high; no compound was checked."}, "notes": ["One atom of W took the place of one of In or Cu or Se in a supercell of 48 atoms that repeats every 10.9 Å, and the atoms were relaxed in the fixed cell. Each of three unlike sites was calculated.", "No site between the atoms was calculated. Each relaxation kept its starting symmetry, so a lower form with less would have been missed. Zero-point motion and the entropy of vibrations are left out.", "The remaining notes are on the crystal's structure and ground state.", "r²SCAN puts Cu's and Ag's filled d levels too high, so such a compound's gap is typically 0.6 to 1.1 eV too narrow, and can close."], "caution": "Some of these results are doubtful; see the notes after them.", "values": {"replaces": "In", "heat_of_solution_from_its_element_eV": 1.51, "chemical_potential_of_the_replaced_atom_for_that_heat_from_its_element_eV": -1.78, "heat_of_solution_at_saturation_eV": 2.89, "change_of_volume_Å3_per_solute_atom": -7.2, "solute_moment_μB": 0.7}, "structure": {"cell": {"a": 5.803, "c": 11.67}, "sites": [["Cu", "4a", 0, 0, 0], ["In", "4b", 0, 0, 0.5], ["Se", "8d", 0.2205, 0.25, 0.125]], "relaxed_in": "r²SCAN", "starting_structure": "a measured one from the Crystallography Open Database"}, "ground_state": {"method": "r²SCAN", "program": "dft", "energy_above_hull_meV_per_atom": 0, "magnetic_order": "none"}, "notes_on_the_results": {"notes": ["Its heat of solution on In is 1.51 eV, counted from bcc W (space group Im-3m). That is for the growth of the host that favours the solute most, with a chemical potential, counted from the element at 0 K, of −1.78 eV for In, in equilibrium with elemental Se and solid Cu₂InSe₃ from OQMD. It would be 3.75 eV on Cu and 5.36 eV on Se, in the growth that favours each. At saturation the heat on In is 2.89 eV, with chemical potentials, counted from the elements at 0 K, of −0.09 eV for W and −0.49 eV for In, in equilibrium with elemental Cu and solid WSe₂ from the Materials Project. The higher that is, the less dissolves.", "Relaxing moves the nearest atoms: 4 Se by 0.18 Å inwards on average. By the cell's stress and the host's bulk modulus, each atom of W would shrink the crystal by 7.2 Å³, or 29% of a mean atom's volume. The W has a moment of 0.67 μB. A real solute's may fluctuate or be screened, which this calculation can't show, and its size and heat depend on it.", "With the W on Cu, a check fails. The electrons or holes that it frees crowd the bands of so small a supercell, which can make its energy far too high. That bears only on a much dearer site's figure.", "Only the neutral solute was calculated. The host's bands only touch or overlap slightly, so the real crystal may have a gap, and a charged solute may then cost less."]}, "run_times": {"this_property": ["Choice of a supercell: 2 s on 16 vCPUs (Intel Xeon).", "r²SCAN single point, 8 runs: from 33 s (8 atoms, 840 k-points) to 4.0 min (48 atoms, 140 k-points) on 16 vCPUs (AMD EPYC), summing to 15 min.", "r²SCAN single point (48 atoms, 140 k-points, spin-polarised): 7.2 min on 32 vCPUs (AMD EPYC).", "r²SCAN relaxation in a fixed cell, 7 runs (48 atoms, 18 k-points): from 74 s (5 steps) to 4.9 min (19 steps) on 16 vCPUs (AMD EPYC), summing to 14 min.", "Together these used 12 vCPU-hours.", "Its runs, timed or not, include those on the perfect crystal, but not any shared ones behind its elements' energies and its competing phases."]}}